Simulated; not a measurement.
{"formula": "CaIrF5", "space_group": "C2/c", "property": "spin–orbit splittings at the band edges", "method": {"name": "r²SCAN with spin–orbit coupling", "program": "dft", "known_error": "In our tests on 11 semiconductors with no atom heavier than tellurium, r²SCAN's split-off energies were typically 5% under the measured ones (in Carrier and Wei, arXiv:cond-mat/0403409), while its gaps are usually too narrow, and its spin splittings have had only one test against measurement (Sakano et al., arXiv:1205.3005)."}, "notes": ["The bands, and so the gap, were made self-consistent with spin–orbit coupling, with no atom moved.", "The crystal has an inversion, which with time reversal keeps every level twofold, so no band's spins are split.", "Coordinates of k are in the reciprocal axes of the conventional cell.", "The remaining notes are on the crystal's structure and ground state.", "In our tests on compounds of Rh, Ir, Pd, Pt or Au with oxygen or a halogen, the gap in r²SCAN was typically 30 to 50% narrower than HSE06's, which may itself be too wide.", "With spin–orbit coupling a gap in r²SCAN is usually too narrow, so it needn't be nearer the real one than the gap without."], "values": {"r²SCAN_gap_without_the_coupling_eV": 1.52, "r²SCAN_gap_with_the_coupling_eV": 1.41, "valence_top_at": "zone-boundary point k = (1, 0, 0)", "conduction_bottom_at": "zone-boundary point k = (1, 0, 0)", "valence_spin_splitting_meV": 0, "valence_spin_splitting_coefficient_α_eV_Å": 0, "conduction_spin_splitting_meV": 0, "conduction_spin_splitting_coefficient_α_eV_Å": 0}, "structure": {"cell": {"a": 9.143, "b": 6.671, "c": 7.604, "beta": 114.36}, "sites": [["Ca", "4e", 0, 0.4636, 0.25], ["Ir", "4a", 0, 0, 0], ["F", "4e", 0, 0.1018, 0.25], ["F", "8f", 0.01, 0.2995, 0.9721], ["F", "8f", 0.2378, 0.0259, 0.6238]], "relaxed_in": "r²SCAN", "starting_structure": "a calculated one from the Alexandria database"}, "ground_state": {"method": "r²SCAN", "program": "dft", "energy_above_hull_meV_per_atom": 57, "magnetic_order": "none"}, "notes_on_the_results": {"notes": ["Without the coupling, the valence edge at the zone-boundary point k = (1, 0, 0) has three levels within 200 meV. With it, the second pair of levels there lies 264 meV lower than the first, and the third 631 meV lower. The closest fit to one threefold level has a split-off energy of 474 meV. That doesn't count as a value, since the fit misses one of the levels by 59 meV.", "Without the coupling, the conduction edge isn't a threefold level that lies clear of the other bands, so it gets no split-off energy."]}, "run_times": {"this_property": ["r²SCAN+SOC single point with band energies (14 atoms, 48 k-points, with a search for the band edges over many further k-points): 13 s on 16 vCPUs (AMD EPYC)."]}}